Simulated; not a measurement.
{"formula": "NiTeSe", "space_group": "Cm", "property": "relaxed structure and formation energy", "method": {"name": "r²SCAN+rVV10", "program": "dft", "known_error": "On layered crystals in our tests, it missed measured formation enthalpies by 0.08 eV per atom and volumes by 1.9% on average. Its competing phases and elements may have used any of our builds. Put on one zero, their energies agreed within 0.13 meV per atom in nine of ten, but about one magnetic run in fifty ended in another state."}, "notes": ["A learned potential took the relaxation's first steps, and DFT finished it. No distortion of lower symmetry was looked for, except any that an order of spins or orbitals brings, so the crystal may be unstable against one.", "The values with spin–orbit coupling rest on a further run, with no atom moved. All the others leave it out.", "The hull is built from a list of measured and predicted phases of these elements, in the same method. Most of those were relaxed by a learned potential and then loosely by DFT, which in a few left the potential's cell as it was.", "In our tests the cohesive energies of 22 transition metals missed by 0.4 eV per atom on average, and a compound carries its elements' errors in proportion.", "The states at the Fermi level are averaged over about 0.1 eV.", "A label such as Ni1 counts that element's sites, in the structure's order.", "The formation energy is relative to ferromagnetic fcc Ni, trigonal Te and trigonal Se."], "caution": "Some of these results are doubtful; see the notes after them.", "structure": {"cell": {"a": 6.33, "b": 3.679, "c": 10.841, "beta": 92.16}, "sites": [["Ni", "2a", 0, 0, 0], ["Ni", "2a", 0.3068, 0, 0.4584], ["Te", "2a", 0.3268, 0, 0.8737], ["Te", "2a", 0.651, 0, 0.5854], ["Se", "2a", 0.6729, 0, 0.109], ["Se", "2a", 0.9632, 0, 0.35]], "relaxed_in": "r²SCAN+rVV10", "before_relaxation": {"source": "a calculated one from the Alexandria database", "space_group": "Cm", "cell": {"a": 6.481, "b": 3.739, "c": 11.106, "beta": 100.49}, "sites": [["Ni", "2a", 0, 0, 0], ["Ni", "2a", 0.1633, 0, 0.4649], ["Te", "2a", 0.2936, 0, 0.8727], ["Te", "2a", 0.5367, 0, 0.5932], ["Se", "2a", 0.6998, 0, 0.1043], ["Se", "2a", 0.7969, 0, 0.3613]]}}, "values": {"formation_energy_eV_per_atom": -0.263, "energy_above_hull_meV_per_atom": 32, "cohesive_energy_eV_per_atom": 3.64, "band_gap_eV": 0.0, "states_at_fermi_level_per_eV_per_atom": 0.42, "unenhanced_sommerfeld_coefficient_mJ_per_K2_per_mol_of_atoms": 0.99, "density_g_per_cm3": 6.98, "volume_Å3_per_atom": 21.02, "magnetic_order": "none", "formation_energy_with_spin_orbit_eV_per_atom": -0.263, "band_gap_with_spin_orbit_eV": 0.0, "states_at_fermi_level_with_spin_orbit_per_eV_per_atom": 0.43, "dimensions_of_bonding": 2, "is_polar": true, "nearest_neighbours_Å": {"Ni–Se": 2.41, "Ni–Te": 2.52}, "neighbours": {"Ni1": "3 Se at 2.42 Å and 3 Te at 2.52 Å [NiSe₃Te₃ octahedron, angles 84 to 99°]", "Ni2": "3 Se (2 at 2.41 and 1 at 2.43 Å) and 3 Te (2 at 2.52 and 1 at 2.53 Å) [NiSe₃Te₃ octahedron, angles 83 to 99°]", "Te1": "3 Ni at 2.52 Å", "Te2": "3 Ni (2 at 2.52 and 1 at 2.53 Å)", "Se1": "3 Ni at 2.42 Å", "Se2": "3 Ni (2 at 2.41 and 1 at 2.43 Å)"}, "shortest_distances_of_other_pairs_Å": {"Ni–Ni": 3.66}, "lowest_mixture_of_other_formulas": [{"formula": "NiSe2", "space_group": "Pa-3", "share_of_atoms": 0.5, "formation_energy_eV_per_atom": -0.346, "structure_is_from": "the Materials Project"}, {"formula": "NiTe2", "space_group": "P-3m1", "share_of_atoms": 0.5, "formation_energy_eV_per_atom": -0.245, "structure_is_from": "the Materials Project"}], "energy_above_that_mixture_meV_per_atom": 32}, "measured": ["Measured on NiTeSe (kitkaite, P-3m1): density 7.22 g/cm³ (measured specific gravity).", "Measured on NiTeSe (kitkaite, P-3m1): density 7.22 g/cm³ (natural mineral)."], "notes_on_the_results": {"notes": ["In a separate calculation of its elastic constants at 0 K, a strain lowered the structure's energy, so it came out mechanically unstable. These values are for it undistorted.", "The crystal's relaxation moved far from the starting structure.", "Through its 3 Te and 3 Se, each Ni shares edges with 6 Ni.", "The strongest bonds, judged by their lengths, form layers, and the shortest contact between those is Se–Se at 3.14 Å.", "Another structure of this formula, one from the Materials Project in space group P3m1, lies 25 meV per atom below the crystal. That structure has a formation energy of −0.289 eV per atom and 20.1 Å³ per atom, and is listed with 3 atoms in its primitive cell. On its own mesh of k-points, that structure's gap is zero in r²SCAN+rVV10.", "No lower state came from starting with parallel or opposed spins."]}, "run_times": {"relaxation_and_ground_state": ["The learned potential PET-OMat, first guess at the structure, which DFT may not use (6 atoms): 8 s on 4 vCPUs (AMD EPYC).", "r²SCAN+rVV10 single point, 5 runs (6 atoms): from 11 s (300 k-points, light settings) to 15 s (72 k-points, spin-polarised) on 4 vCPUs (AMD EPYC), summing to 61 s.", "r²SCAN+rVV10 single point, 9 runs (spin-polarised, light settings): from 10 s (6 atoms, 300 k-points) to 23 s (12 atoms, 150 k-points) on 16 vCPUs (AMD EPYC), summing to 2.3 min.", "r²SCAN+rVV10 relaxation, 3 runs (6 atoms): from 26 s to 31 s (both of those: 300 k-points, 11 steps) on 16 vCPUs (AMD EPYC), summing to 86 s.", "r²SCAN+rVV10 single point with band energies (6 atoms, 363 k-points, bands at 448 k-points): 18 s on 16 vCPUs (AMD EPYC).", "r²SCAN+rVV10 single point with density of states (6 atoms, 192 k-points, 1,536-point k-mesh for the density of states): 21 s on 16 vCPUs (AMD EPYC).", "r²SCAN+rVV10+SOC single point with density of states (6 atoms, 192 k-points, 1,536-point k-mesh for the density of states): 52 s on 16 vCPUs (AMD EPYC).", "Together these used 89 vCPU-minutes."]}}